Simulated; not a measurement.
{"formula": "C14H14Cl2N4Zn", "space_group": "P2_1", "property": "point defect", "of": {"defect": "Se on Cl's site", "site": ["Cl", "2a", 0.3943, 0.0206, 0.1349]}, "method": {"name": "r²SCAN+rVV10 supercell at one k-point, searched from several starting structures in PBEsol, corrected for its size, and set against HSE06's band edges", "program": "VASP 6.6.1, with our DFT code for the band edges and the permittivity, and pydefect 0.10.1 for the correction", "known_error": "Twenty-four acceptors' levels were 0.26 eV from measured ones on average, and mostly too deep; formation energies were 0.5 eV off for Schottky and Frenkel pairs, nearly all in halides, and a like calculation of neutral oxygen vacancies was 0.8 eV off."}, "notes": ["Charges from +3 to −1 were calculated, in a supercell of 140 atoms whose images lie 11.0 Å apart. There, at one mean-value k-point, away from Γ, VASP relaxed 16 defect structures with PBEsol, and then, with r²SCAN+rVV10, the best at each charge that the defect held. A relaxation stops, often at its first step in the second functional, once it is predicted to gain under 4 meV more in the first or 8 meV in the second, and that gain is counted. One that runs out of steps may have up to 50 meV left. The size correction (after Kumagai and Oba) uses a static permittivity of 3.5 to 4.1 by axis. Of two sites it is on the one that is lowest at a charge of −1, by 0.25 eV in PBEsol. Its other charges were started only there, and on another site its levels may differ.", "The remaining notes are on the crystal's structure and ground state.", "The gap in r²SCAN+rVV10 is typically 20 to 30% too narrow, by our tests."], "caution": "Some of these results are doubtful; see the notes after them.", "values": {"host_band_gap_eV": 5.28, "stable_charges": [1, 0, -1], "transition_levels": [{"charges": "+1/0", "above_valence_band_eV": 0.76, "below_conduction_band_eV": 4.52}, {"charges": "0/-1", "above_valence_band_eV": 2.81, "below_conduction_band_eV": 2.47}], "formation_energy_with_fermi_level_at_valence_band_top_eV": {"+1": 0.72, "0": 1.48, "-1": 4.29}, "formation_energy_with_fermi_level_in_mid_gap_eV": 1.48, "growth_for_these_energies": {"chemical_potentials_from_elements_at_0_K_eV": {"Se": -1.0, "Cl": -2.42}, "in_equilibrium_with": ["the phases into which the crystal would decompose, in its place", "elemental C", "solid CH₄ from the Materials Project", "solid NH₄Cl from the Materials Project", "solid Zn₂(NH₃)₂(NH₂)₃Cl from OQMD", "solid ZnSe from the Materials Project", "solid Zn(NH₃)₂Cl₂ (structure by analogy)"]}, "unpaired_electrons": {"+1": 0, "0": 1, "-1": 0}, "capture_of_a_carrier": {"charge_before": -1, "captures": "hole", "zero_phonon_line_eV": 2.81, "relaxation_energy_eV": 0.4, "mean_phonon_energy_meV": 73, "huang_rhys_factor": null, "classical_barrier_to_nonradiative_capture_eV": 3.64, "emission_peak_if_radiative_eV": 2.41, "emission_width_at_300_K_eV": 0.43}}, "structure": {"cell": {"a": 7.494, "b": 10.89, "c": 8.915, "beta": 96.53}, "sites": [["Zn", "2a", 0.1918, -0.0004, 0.2996], ["C", "2a", 0.0547, 0.279, 0.7532], ["C", "2a", 0.1445, 0.4775, 0.231], ["C", "2a", 0.1459, 0.5524, 0.9638], ["C", "2a", 0.1966, 0.489, 0.3849], ["C", "2a", 0.1981, 0.2351, 0.8521], ["C", "2a", 0.2101, 0.5586, 0.1296], ["C", "2a", 0.2469, 0.3323, 0.9476], ["C", "2a", 0.2565, 0.9563, 0.6284], ["C", "2a", 0.3122, 0.5824, 0.439], ["C", "2a", 0.3273, 0.6519, 0.1844], ["C", "2a", 0.3567, 0.8917, 0.7437], ["C", "2a", 0.3773, 0.6649, 0.3389], ["C", "2a", 0.4642, 0.814, 0.6701], ["C", "2a", 0.4993, 0.7681, 0.3993], ["N", "2a", 0.0173, 0.3952, 0.7871], ["N", "2a", 0.1361, 0.4266, 0.9069], ["N", "2a", 0.2977, 0.9198, 0.4933], ["N", "2a", 0.4265, 0.8333, 0.521], ["H", "2a", 0.0234, 0.7336, 0.3399], ["H", "2a", 0.0103, 0.5907, 0.9422], ["H", "2a", 0.0536, 0.404, 0.1908], ["H", "2a", 0.1459, 0.4246, 0.4624], ["H", "2a", 0.1576, 0.0275, 0.6334], ["H", "2a", 0.2329, 0.6058, 0.898], ["H", "2a", 0.2588, 0.1453, 0.8568], ["H", "2a", 0.3498, 0.5916, 0.5597], ["H", "2a", 0.353, 0.9025, 0.8636], ["H", "2a", 0.3508, 0.3415, 0.0406], ["H", "2a", 0.3772, 0.7167, 0.1064], ["H", "2a", 0.3694, 0.2335, 0.5529], ["H", "2a", 0.4352, 0.2473, 0.2887], ["H", "2a", 0.4805, 0.3343, 0.689], ["Cl", "2a", 0.0778, 0.1775, 0.3696], ["Cl", "2a", 0.3943, 0.0206, 0.1349]], "relaxed_in": "r²SCAN+rVV10", "starting_structure": "a measured one from the Crystallography Open Database"}, "ground_state": {"method": "r²SCAN+rVV10", "program": "our DFT code", "energy_above_hull_meV_per_atom": 222, "magnetic_order": "none"}, "notes_on_the_results": {"notes": ["Aligned by the mean electrostatic potential, HSE06's valence-band top lies 0.41 eV below r²SCAN+rVV10's, and its conduction-band bottom 0.42 eV above r²SCAN+rVV10's, whose gap is 4.45 eV with the supercell's settings. Unless it is said below, a deep level stays put while those edges move, so its depth changes by that edge's shift.", "At a charge of −1, it has 1 Zn at 2.26 Å and 3 H at 2.67 Å, where Cl had 1 Zn at 2.24 Å and 3 H at 2.67 to 2.82 Å. At a charge of 0, with one unpaired electron and 86% of the atoms' spin on one Se, it has 1 Zn at 2.36 Å and 3 H at 2.69 to 2.79 Å, where Cl had 1 Zn at 2.24 Å and 3 H at 2.67 to 2.82 Å. At a charge of +1, it has 1 Cl at 2.26 Å, 1 Zn at 2.32 Å and 2 H at 2.63 to 2.87 Å, where Cl had 1 Zn at 2.24 Å and 3 H at 2.67 to 2.82 Å (of which 1 H is now 3.18 Å away), and lies 0.3 Å off the site, and one Cl atom has moved 1.4 Å towards the defect's site.", "By these energies the crystal can't form from Cl₂, H₂ and N₂ at 1000 K and 1 bar (−1.20 eV for Cl, −0.71 eV for H and −1.03 eV for N), so, of the growths that its competing phases allow, the one that needs the least of those gases is taken, whether or not it is the best. These energies put the crystal 222 meV per atom above its competing phases of other formulas, so it is taken as level with them, which narrows the chemical potentials' range or fixes them.", "At a charge of −1 the defect can capture a hole from the valence-band top, which frees 2.81 eV. The atoms then move, by 2.5 amu^½ Å in mass-weighted distance, and give 0.40 eV to phonons, so the emission peaks at 2.41 eV. Of that relaxation, 0.14 eV is the correction for the cell's size, mostly for the ions' polarisation beyond it. The motion and its forces are only those within the cell. By the forces that set off that motion, the phonons' mean energy is 73 meV, and so the Huang–Rhys factor is 5.4. That makes the band 0.40 eV wide at half its height in the cold, and 0.43 eV at 300 K. The two states' parabolas cross 3.6 eV up, which is the classical barrier to capture without light. Any error in HSE06's gap passes into these energies. Stiff modes rule the phonons' mean energy, and far softer ones the atoms' motion, so that Huang–Rhys factor can't be trusted. The hole is taken from its band's edge, though by this method it first traps itself in this crystal, by 0.18 eV, which would lower the zero-phonon line by as much. In our tests in GaN, this method's emission peaks were 0.15 to 0.9 eV too low.", "With the Fermi level less than 0.99 eV below the conduction-band bottom its energy is below zero, so it would form until it had pushed the Fermi level back. No growth is in equilibrium with so unstable a crystal. Its own atoms' chemical potentials are on average 0.22 eV higher than those that are used, and one element's may be many times that, which would shift the formation energies, but not the levels.", "Only the nearest neighbours are listed, so longer bonds may be left out. HSE06 often makes so wide a gap too narrow, by a few tenths of an eV or, in the widest, by over 2 eV, so levels may lie further from one edge or both than is given, and one just inside the true gap may be missed. The edges' error also passes into the formation energies of charged states, and of those with a shallow or localised carrier."]}, "run_times": {"this_property": ["Our DFT code, r²SCAN single point, 2 runs (70 atoms): 16 s (16 k-points) and 32 s (60 k-points) on 16 vCPUs (AMD EPYC).", "Our DFT code, r²SCAN single point with band energies, 3 runs (70 atoms, 16 k-points): from 22 s (bands at 17 k-points) to 91 s (bands at 68 k-points) on 16 vCPUs (AMD EPYC), summing to 2.5 min.", "Our DFT code, HSE06 single point with band energies (70 atoms, 8 k-points, bands at 2 k-points): 3.0 min on 32 vCPUs (Intel Xeon).", "Our DFT code, r²SCAN single point with band energies (70 atoms, 36 k-points, bands at 4 k-points): 28 s on 16 vCPUs (Intel Xeon).", "Our DFT code, r²SCAN DFPT Γ-point phonons, permittivity and Born charges with their ground state (70 atoms, 16 k-points, further k-points of its own for the field's response): 6.4 min on 16 vCPUs (Intel Xeon).", "pydefect, finite-size charge corrections, 19 runs: 2 to 5 s each on 4 vCPUs, summing to 47 s.", "Its runs, timed or not, include those on the perfect crystal, and any on an element, but not those behind its hull of competing phases."]}}